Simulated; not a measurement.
{"formula": "BaLaCoNbO6", "space_group": "P1", "property": "magnetic ground state among collinear orders", "method": {"name": "r²SCAN+U (U = 2.3 eV on Co)", "program": "dft", "known_error": "On oxides and halides with a U in our tests, it told rightly whether a magnet has a net moment or is an antiferromagnet in 158 of 184, missed measured ordered moments by 0.3 μB on average, and gave an order to 10 of 11 that really have none. Its competing phases and elements may have used any of our builds. Put on one zero, their energies agreed within 0.13 meV per atom in nine of ten, but about one magnetic run in fifty ended in another state."}, "notes": ["The moments are spins alone, and a site's is that within a sphere whose radius is about 0.4 of its atom's shortest bond.", "A label such as O1 counts that element's sites, in the structure's order.", "In our tests on oxides, the gap in r²SCAN with a U missed measured ones by 0.5 eV on average, and was about as often too wide as too narrow."], "caution": "Some of these results are doubtful; see the notes after them.", "structure": {"cell": {"a": 5.691, "b": 5.704, "c": 5.729, "alpha": 119.77, "beta": 119.71, "gamma": 90.15}, "sites": [["Ba", "1a", 0, 0, 0], ["La", "1a", 0.4925, 0.5171, 0.0044], ["Co", "1a", 0.2523, 0.7521, 0.5028], ["Nb", "1a", 0.7529, 0.2512, 0.5019], ["O", "1a", 0.0313, 0.4478, 0.496], ["O", "1a", 0.032, 0.505, 0.988], ["O", "1a", 0.4921, 0.97, 0.0157], ["O", "1a", 0.498, 0.0973, 0.5784], ["O", "1a", 0.5379, 0.5172, 0.4672], ["O", "1a", 0.9293, 0.9413, 0.4674]], "relaxed_in": "r²SCAN+U (U = 2.3 eV on Co)", "starting_structure": "a calculated one from the Alexandria database"}, "values": {"magnetic_order": "antiferromagnetic", "kind_of_order_is_decided_in_this_method": true, "net_moment_μB_per_formula_unit": 0.0, "site_moments_μB": {"Co": [2.62, -2.62], "O1": [0.03, -0.03], "O3": [0.03, -0.03]}, "list_of_orders": [{"order": "the ground state's order (spins opposed in half of the Co–Co pairs at 5.70 Å and half at 5.73 Å)", "energy_meV_per_magnetic_atom": -5.0}, {"order": "spins opposed in all of the Co–Co pairs at 5.70 Å and half at 5.73 Å", "energy_meV_per_magnetic_atom": -1.2}, {"order": "spins opposed in none of the Co–Co pairs at 5.70 Å and all at 5.73 Å", "energy_meV_per_magnetic_atom": -0.5}, {"order": "parallel spins", "energy_meV_per_magnetic_atom": 0}]}, "ground_state": {"method": "r²SCAN+U", "program": "dft", "energy_above_hull_meV_per_atom": 26}, "notes_on_the_results": {"notes": ["By their coarse meshes of k-points, the list's energies can be several meV off.", "Spins are opposed in half of the Co–Co pairs at 5.70 Å and in half at 5.73 Å. The spins form alternating (010) layers, 4.7 Å apart.", "This is the lowest state found from nine collinear starts. The list's distances and energies, per Co, are from rougher runs with fewer k-points, on the structure relaxed from parallel spins. With the full k-points, and relaxed only where that promised a gain, this state lies 5.0 meV per Co below parallel spins. Relaxing this order promised next to no gain, so its structure is the one to which the parallel start relaxed. The list leaves out the state without moments, which lies at +2255.", "The electrons with a U may settle in several states, and this is the lowest that a search found in this cell."]}}